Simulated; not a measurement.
{"formula": "ZnS", "space_group": "P6_3mc", "property": "surface energy and band edges", "of": {"face": "(1 0 -1 0)", "terminations": ["Zn2S2, with Zn3S3 at 1.10 Å beneath it as cut", "Zn3S3, with Zn3S3 at 1.10 Å beneath it as cut"]}, "method": {"name": "r²SCAN on a slab, with HSE06 for the band edges that are marked so", "program": "dft", "known_error": "In our tests on ten faces, ionisation energies were on average 0.4 eV off in HSE06 and 0.8 in r²SCAN, and up to 1.1 and 1.7 too low (MgO), and seven faces' affinities 0.3 and 0.4 eV off on average, and up to 0.9 and 1.2; the surface energy is untested."}, "notes": ["The band edges are the crystal's own, and leave out the face's states in the gap, which either side may hold.", "The cut breaks 10.5 Zn–S (2.33 Å) bonds per nm², for the two new faces together.", "The slab's two sides differ, so its energy and stress are their means, and any pair of numbers is in the order of the terminations.", "The slab is bare and stoichiometric. A learned potential (PET-OMat) chose its cut and starting positions, from which r²SCAN relaxed it, with its middle held. A reconstruction may have been missed.", "The remaining notes are on the crystal's structure and ground state.", "The gap in r²SCAN is typically 20 to 30% too narrow, by our tests."], "caution": "Some of these results are doubtful; see the notes after them.", "structure": {"cell": {"a": 3.81, "c": 24.913}, "sites": [["Zn", "2a", 0, 0, 0], ["Zn", "2b", "1/3", "2/3", 0.1249], ["Zn", "2b", "1/3", "2/3", 0.3751], ["Zn", "2b", "1/3", "2/3", 0.75], ["S", "2a", 0, 0, 0.0937], ["S", "2b", "1/3", "2/3", 0.2186], ["S", "2b", "1/3", "2/3", 0.4688], ["S", "2b", "1/3", "2/3", 0.8438]], "relaxed_in": "r²SCAN", "starting_structure": "a measured one from the Crystallography Open Database", "slab": {"atoms": 96, "thickness_A": 19.8, "surface_cell": {"a": 3.81, "b": 24.91, "gamma": 90.0}}}, "values": {"mean_surface_energy_J_per_m2": 0.85, "ionisation_energy_eV": [6.55, 6.55], "electron_affinity_eV": [3.83, 3.83], "ionisation_energy_hse06_eV": [7.01, 7.0], "electron_affinity_hse06_eV": [3.61, 3.61], "filled_surface_states_above_valence_top_eV": 2.07, "mean_tensile_surface_stress_averaged_over_directions_N_per_m": -0.1, "outer_atoms_move_out_from_slab_middle_A": [{"Zn": {"least": -0.9, "greatest": -0.4}, "S": 0.22}, {"Zn": {"least": -0.87, "greatest": -0.38}, "S": 0.2}]}, "measured": ["Measured on ZnS (zincblende, F-43m): electron affinity 3.9 eV.", "Measured on ZnS (cubic, F-43m): electron affinity 3.9 eV (298 K).", "Measured on ZnS (phase not stated): electron affinity 3.9 eV (300 K).", "Measured on ZnS (phase not stated): ionisation energy 7.5 eV (photothreshold).", "Measured on ZnS (phase not stated): ionisation energy 7.6 eV.", "Measured on ZnS (phase not stated): ionisation energy 7.5 eV."], "ground_state": {"method": "r²SCAN", "program": "dft", "energy_above_hull_meV_per_atom": 0, "magnetic_order": "none"}, "notes_on_the_results": {"notes": ["Relaxing moves Zn atoms by up to 1.2 Å, so the values are of a face that has rearranged, and may no longer end as it was cut.", "The slab has a gap of at most 0.7 eV, because its faces have states of their own or charge passes between them. Moments or a larger reconstruction could widen the gap and lower the energy.", "Another cut of this face gives 0.89 J/m²."]}, "run_times": {"this_property": ["The learned potential PET-OMat, first guess at the structure, which DFT may not use (16 atoms): 11 s on 4 vCPUs (AMD EPYC).", "The learned potential PET-OMat, screening and relaxations of candidate slabs, 5 runs: from 10 s (at most 128 atoms) to 5.0 min (at most 128 atoms, 12 faces) on 16 vCPUs, summing to 12 min.", "r²SCAN relaxation in a fixed cell (96 atoms, 3 k-points, cell with vacuum, 3 steps): 90 s on 4 vCPUs (AMD EPYC 9R45).", "r²SCAN relaxation in a fixed cell, 9 runs (cell with vacuum): from 39 s (64 atoms, 5 k-points, 5 steps) to 4.0 min (224 atoms, 2 k-points, 6 steps) on 16 vCPUs (AMD EPYC), summing to 17 min.", "r²SCAN single point, 5 runs: from 11 s (16 atoms, 40 k-points) to 4.3 min (96 atoms, 4 k-points, cell with vacuum) on 4 vCPUs, summing to 6.0 min.", "r²SCAN single point, 17 runs: from 23 s (96 atoms, 2 k-points, cell with vacuum) to 4.8 min (96 atoms, 45 k-points, cell with vacuum) on 16 vCPUs (AMD EPYC), summing to 26 min.", "r²SCAN single point with band energies, 5 runs (cell with vacuum): from 3.7 min (96 atoms, 16 k-points, bands at 15 k-points) to 17 min (224 atoms, 2 k-points, bands at 9 k-points) on 16 vCPUs (AMD EPYC), summing to 40 min.", "r²SCAN single point with band energies (16 atoms, 36 k-points, bands at 1 k-point): 7 s on 4 vCPUs (Intel Xeon).", "HSE06 single point (16 atoms, 36 k-points): 21 s on 16 vCPUs (AMD EPYC).", "HSE06 single point (96 atoms, 2 k-points, cell with vacuum): 16 min on 32 vCPUs (AMD EPYC).", "HSE06 single point, 2 runs (64 atoms, 5 k-points, cell with vacuum): 47 to 48 min each on 16 vCPUs (AMD EPYC).", "HSE06 single point, out of memory, 2 runs (144 atoms, 2 k-points, cell with vacuum): 76 to 99 s each on 16 vCPUs (AMD EPYC).", "Together these used 61 vCPU-hours.", "These runs were for 5 cuts of its faces together."]}}